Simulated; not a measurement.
{"what": "Modifying a surface, as before an etch: added HF, on α-cristobalite SiO₂(101) with 4.9 single silanols per nm²", "coverage": "6 HF molecules in the cell, which is 3.7 per nm², or 3/2 for each (1×1) cell of the unreconstructed face", "series": "The coverage changes, through 1, 2, 4, 6 and 8 in the cell.", "method": "Plane-wave PAW DFT in our DFT code, with a smooth cutoff centred on 570 eV, a Γ-centred 2×2 mesh, a dipole correction, and Gaussian smearing of 0.02 eV, extrapolated to zero. Slabs and gases were relaxed in r²SCAN+rVV10. RPBE, rev-vdW-DF2 and HSE06 are single points on the r²SCAN+rVV10 structures and lattice, and of those only rev-vdW-DF2 has dispersion. The cell keeps the untreated lattice, so a modified layer can be strained. Energies have no zero-point, thermal or spin–orbit terms, and none is a barrier. Each slab's energy had a search for lower electronic states, spin-polarised ones included (a lighter one in HSE06). Each gas is the lowest of a few shapes, in each functional's own lowest spin, which needn't be the measured ground state.", "starting_surface": "H₁₆O₆₄Si₃₂, over 163.2 Å². The slab was cut from the bulk crystal, with two sheets of tetrahedra. Its lowest layers are held at the bulk's places, and their cut bonds are capped with H. Its top was annealed with the learned potential PET-MAD-S 1.6, and r²SCAN+rVV10 then chose among several forms.", "search": "Basin hopping with short anneals, on the learned potentials PET-MAD-XS and PET-MAD-S (1.6), which have no spin, tried 9,548 structures, with the added atoms on the surface, in its bonds and beneath it. The lowest structures with other added elements were also tried here, first on a learned potential. The surface's own atoms could move, but none was added or lost. A structure didn't count if a molecule had come off (but for a hydride that hydrogen bonds hold), if two like added atoms had bonded, if one lay among the held atoms, or if it stood over 6 Å above the starting top. DFT calculated 16 of them and relaxed 9, with PET-MAD-S choosing the optimiser's steps. The lowest in this cell needn't be the real surface's form, nor one that it can reach.", "known_errors": "This surface's values haven't been checked against measurements. On elemental metals, r²SCAN+rVV10 overbound 14 measured adatoms by a mean 12% of their bonds (0.41 eV), and RPBE erred by 5%. Against nine measured enthalpies of reactions among main-group gases, the bare electronic energies were off by a mean 2% (0.16 eV) in r²SCAN+rVV10, 8% in RPBE, 5% in rev-vdW-DF2 and 2% in HSE06. Against four of tungsten's fluorides, which also lack spin–orbit coupling, r²SCAN+rVV10 overbound by a mean 7% (0.9 eV). Removal energies haven't been checked against measurements, and aren't etch rates. They can jump by several eV between coverages, with how well the hole heals. Of about 1,600 whose remaining atoms another calculation also reached, a fifth were over 10% lower with the rest in its lowest known form. RPBE's removal energies can be far below the others'. In one test each on Si, TiN and HfO₂, relaxing the slabs in RPBE at its own volume raised them by 1, 5 and 19% (up to 0.65 eV), which closed under a fifth of that difference. A second search, twice as hard and from another seed, ended over 0.05 eV a cell above or below the first in 3 of 78 plain overlayers, and in 33 of 76 rebuilt layers. Those 33 differed by a median 3% of the mean reaction energy (0.04 eV), and four by over 10%. On the same structures and one k-point, VASP differed from our DFT code by a mean 0.7% in both 173 reaction energies (0.01 eV) and 100 removal energies (0.03 eV).", "lowest_structure_in_r²SCAN+rVV10": "The added atoms lie on the surface, and break none of its back bonds. Still whole: 1 of the 6 HF. Formed, and still on the surface: 5 H₂O.", "reaction_energies_eV (negative is downhill)": [{"reaction": "HF(g) → HF(surface, split or whole)", "mean_from_the_starting_surface": {"r²SCAN+rVV10": -0.94, "RPBE": -0.65, "rev-vdW-DF2": -0.86, "HSE06": -0.81}, "methods_on_its_sign": "they agree", "mean_from_4_to_6_in_the_cell": {"r²SCAN+rVV10": -0.67, "RPBE": -0.38, "rev-vdW-DF2": -0.59, "HSE06": -0.5}}], "taking_off_an_atom": {"about": "The energy to take one atom of the surface into the gas, alone or with ligands from within 5 Å. PET-MAD-S ranked up to 12 unlike atoms that have enough within that reach, mostly with only their own and the nearest others, and DFT relaxed what the easiest of those left behind. That had no further search, so each value is an upper bound on its reaction's energy in this cell. A lone atom was taken from a modified site. Bonds and moves are net changes, since a like atom can drop into the hole. Only these products were tried.", "from_this_surface": [{"leaves_as": "H₂O(g)", "its_unpaired_electrons_in_r²SCAN+rVV10": 0, "energy_eV": {"r²SCAN+rVV10": 0.8, "RPBE": 0.38, "rev-vdW-DF2": 0.75, "HSE06": 0.62}, "methods_on_the_sign": "they agree", "its_ligands": "It had 2 of its 2 ligands already.", "atoms_tried": 12, "largest_move_of_the_rest_Å": 0.74}]}, "the_modified_layer": {"about": "All in r²SCAN+rVV10, as means over each group. For the surface's own atoms, two numbers are the values before and after the modification. Bonds are judged by distance. A back bond joins two of the starting surface's atoms, other than H and terminal groups, and counts as broken once it's 25% longer or another atom has gone into it. ICOHP (more negative for a stronger covalent bond, and not a bond energy) and the bond order ICOBI come from our DFT code's own, still provisional projection, and compare only between bonds of the same elements. Bader's charges are left out where their basins are in doubt. Löwdin's depend on the projection, and show only trends.", "added_atoms": [{"atoms": "5 F, bonded to 1 Si", "height_over_those_Å": 1.46, "Bader_charge_e": -0.87, "Löwdin_charge_e": -0.48, "F–Si": {"length_Å": 1.582, "ICOHP_eV": -8.96, "ICOBI": 0.66}}, {"atoms": "1 F, bonded to 1 H", "height_over_those_Å": -0.18, "Bader_charge_e": -0.79, "Löwdin_charge_e": -0.5, "F–H": {"length_Å": 0.999, "ICOHP_eV": -8.16, "ICOBI": 0.54}}, {"atoms": "5 H, bonded to 1 O", "height_over_those_Å": -0.15, "Bader_charge_e": 0.63, "Löwdin_charge_e": 0.41, "H–O": {"length_Å": 0.975, "ICOHP_eV": -9.25, "ICOBI": 0.75}}, {"atoms": "1 H, bonded to 1 F", "height_over_those_Å": 0.18, "Bader_charge_e": 0.73, "Löwdin_charge_e": 0.45, "H–F": {"length_Å": 0.999, "ICOHP_eV": -8.16, "ICOBI": 0.54}}], "lowest_and_highest_added_atom_over_the_starting_top_Å": [-0.6, 1.37], "mean_distance_to_the_nearest_like_added_atom_Å": {"F": 3.63, "H": 2.94}, "the_surface's_atoms": [{"atoms": "5 O, bonded to 1 H of the added atoms", "rise_Å": 1.15, "Bader_charge_e": [-1.45, -1.21], "change_of_Löwdin_charge_e": 0.09}, {"atoms": "5 Si, bonded to 1 F of the added atoms", "rise_Å": 0.01, "Bader_charge_e": [3.35, 3.37], "change_of_Löwdin_charge_e": 0.07, "back_bonds_an_atom": {"before": 3.0, "kept": 3.0}, "kept_back_bonds": {"to": "O", "length_Å": [1.619, 1.606], "ICOHP_eV": [-8.97, -9.2], "ICOBI": [0.751, 0.773]}}], "broken_back_bonds_in_the_cell": 0, "held_by_hydrogen_bonds_alone": {"H₂O": 5, "HF": 1}}, "levels_eV": {"about": "The edges are the highest filled and lowest empty levels on the mesh, from the vacuum over the top face. The whole slab's are often states of its untreated back. They are a thin slab's, which may be surface states, and aren't the bulk's ionisation energy or electron affinity.", "edges": {"r²SCAN+rVV10": {"before": {"whole_slab": [-8.3, -1.58]}, "after": {"whole_slab": [-8.1, -1.9]}}, "HSE06": {"before": {"whole_slab": [-9.16, -1.4]}, "after": {"whole_slab": [-9.1, -1.66]}}}, "rise_of_the_vacuum_level_over_the_held_atoms'_potential": {"r²SCAN+rVV10": 0.56, "RPBE": 0.55, "rev-vdW-DF2": 0.55, "HSE06": 0.59}}, "other_structures": {"others_that_r²SCAN+rVV10_relaxed_to_within_0.01_to_0.2_eV_a_cell": 3, "some_with_other_sites_or_bonds (which needn't be the next lowest)": [{"r²SCAN+rVV10_energy_above_this_one_eV_a_cell": 0.32, "added_atoms": "3 F bonded to 1 H; 3 F bonded to 1 Si; 3 H bonded to 1 O; 2 H bonded to 1 F; 1 H bonded to 1 F and 1 O. Broken bonds of the surface's own: 0."}, {"r²SCAN+rVV10_energy_above_this_one_eV_a_cell": 0.39, "added_atoms": "6 F bonded to 1 Si; 6 H bonded to 1 O. Broken bonds of the surface's own: 1."}]}, "structure": {"about": "Relaxed in r²SCAN+rVV10, in Cartesian Å, and without its 55 deepest atoms.", "cell": [[12.857, 0.0, 0.0], [-2.052, 12.692, 0.0], [0.0, 0.0, 28.0]], "added": ["H 8.11 1.72 11.70", "H 6.69 5.27 11.32", "H 10.12 2.77 11.21", "F 6.53 4.30 11.14", "H 6.18 7.15 11.01", "H 2.68 9.89 10.77", "H 1.10 0.31 10.75", "F 5.01 11.77 10.27", "F 3.32 2.20 10.26", "F -0.44 5.34 10.23", "F 8.72 8.49 10.22", "F 8.97 4.81 9.72"], "others": ["O 6.84 6.67 11.56", "H 2.45 0.65 11.35", "H 4.05 10.26 11.31", "H 7.69 7.02 11.28", "H 7.76 3.16 11.24", "O 11.10 2.89 11.22", "O 8.43 2.45 11.15", "O -0.16 12.59 11.15", "O 3.49 9.49 11.14", "H 11.27 3.83 11.08", "H 12.02 1.99 10.40", "H 0.74 11.56 10.33", "H 4.39 8.51 10.29", "O -0.18 1.39 9.90", "O 1.39 10.93 9.89", "O 5.07 7.89 9.87", "O 1.06 6.86 8.82", "O 4.80 3.70 8.82", "O 10.21 10.02 8.81", "O 8.56 0.49 8.80", "Si 3.51 2.76 8.79", "Si 5.19 12.28 8.78", "Si -0.23 5.91 8.77", "Si 8.91 9.08 8.76", "O 2.19 3.58 8.39", "O 7.59 9.91 8.39", "O 11.30 6.74 8.38", "O 5.93 0.41 8.38", "Si 12.52 0.97 8.36", "Si 5.01 7.35 8.36", "Si 1.30 10.49 8.35", "Si 8.80 4.17 8.29", "O 5.94 6.03 8.26", "O 2.22 9.17 8.20", "O 9.69 2.84 8.20", "O -1.48 12.33 8.18", "O 7.28 3.82 7.95", "O 11.01 0.61 7.90", "O 3.52 6.94 7.87", "O -0.19 10.10 7.86", "Si 5.81 4.48 7.85", "Si 9.55 1.28 7.81", "Si 2.06 7.62 7.80", "Si -1.65 10.78 7.79", "O 5.32 11.02 7.78", "O 3.66 1.52 7.77", "O -0.07 4.69 7.74", "O 9.06 7.86 7.73", "O 1.90 11.62 7.35", "O 0.23 2.10 7.34", "Si 4.69 0.36 7.33", "Si 0.97 3.52 7.33", "Si 6.36 9.87 7.33", "O 5.61 8.44 7.32", "Si 10.11 6.71 7.30", "O 9.37 5.27 7.25", "O 5.22 4.31 6.34"]}, "beyond_DFT": {"method": "The RPA is exact exchange and the random-phase approximation's correlation on PBEsol's orbitals, in our DFT code, as single points without spin on the r²SCAN+rVV10 structures, and rSE adds renormalised single excitations. The slabs have one shifted k-point, or 2×2 where that needed a large correction, and 10 Å or more of vacuum, and the response a cutoff of 200 eV, with our DFT code's own corrections for the mesh and that cutoff. A 2×2 mesh moved three such energies by at most 2%, and six with large corrections by 1 to 22% (about 0.02 eV at most). 400 eV moved three on Si(100) by about 1%. These values haven't been checked against measurements.", "k_mesh": "1×1", "reaction": "HF(g) → HF(surface, split or whole)", "mean_from_the_starting_surface_eV": {"RPA": -0.8, "RPA+rSE": -0.9}}, "run_times": ["r²SCAN+rVV10 relaxation of the starting surface in our DFT code, with other functionals' single points (112 atoms): 327 s on 16 vCPUs (AMD EPYC).", "r²SCAN+rVV10 relaxations of a gas in our DFT code, with other functionals' single points, 2 runs (2 to 3 atoms): 800 to 1,851 s each on 8 vCPUs (AMD EPYC).", "r²SCAN+rVV10 relaxations with the treatment undone, in our DFT code (112 atoms): 93 s on 16 vCPUs (AMD EPYC).", "HSE06 single points in our DFT code, from r²SCAN+rVV10's states (112 atoms): 36 s on one H100.", "basin hopping on the learned potentials PET-MAD-XS and PET-MAD-S (1.6), 2 runs (124 atoms): 3,115 to 3,537 s each on 16 vCPUs (AMD EPYC).", "r²SCAN+rVV10 relaxations of a coverage's candidates in our DFT code, with other functionals' single points (124 atoms): 2,166 s on 16 vCPUs (AMD EPYC).", "relaxations with a learned potential, and not DFT (124 atoms): 1 s on one shared H100.", "r²SCAN+rVV10 relaxations of the surfaces that products leave behind, in our DFT code, with other functionals' single points (121 atoms): 1,770 s on 16 vCPUs (Intel Xeon).", "HSE06 single points in our DFT code, from r²SCAN+rVV10's states (124 atoms): 51 s on one H200.", "the RPA on PBEsol's orbitals, in our DFT code, 3 runs (2 to 124 atoms): 10 to 69 s each on one H200."]}